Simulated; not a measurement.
{"formula": "YbFeO3", "space_group": "Pnma", "property": "altermagnetism and spin splitting", "method": {"name": "r²SCAN+U (U = 2.5 eV on Fe)", "program": "dft", "known_error": "Its classing of a given order agreed with a second analysis for all 137 antiferromagnets in our tests, and r²SCAN overstated the largest splitting by 40% in the one metal that we set against photoemission (Yang et al., arXiv:2405.12575)."}, "notes": ["These values belong to the calculated collinear order, which may well not be the real one, and another order would have others.", "A mean splitting is over a k-mesh with points where symmetry allows no splitting, which in our tests made it typically 5% too low, and can hide most of a small one.", "The remaining notes are on the crystal's structure and ground state.", "A real form can lie above another if it is made at high pressure or temperature. DFT can also misrank two forms, as r²SCAN puts rutile above anatase, and hcp Co above bcc.", "r²SCAN binds trivalent Yb too weakly, by about 0.6 eV for each Yb atom beyond its usual error, and divalent YbCl₂ by 0.4, in our tests against measurement. It also puts Yb's filled 4f levels too high, which narrows the gap of a compound of divalent Yb or closes it.", "Beside the open 4f shell of trivalent Ce, Eu or Yb, the gap in r²SCAN+U usually opens at the 4f levels, and was 4 to 8 times too narrow in our tests on five oxides.", "r²SCAN+U can choose the wrong magnetic order, or give one to a crystal that really has none."], "caution": "The crystal's structure or ground state is in some doubt; see the notes after the results.", "values": {"is_altermagnet": true, "largest_spin_moment_within_a_sphere_μB": 3.92, "wave_type": "d", "mean_splitting_in_the_top_1_eV_of_filled_states_eV": 0.012, "mean_splitting_in_the_bottom_1_eV_of_empty_states_eV": 0.001, "largest_splitting_in_those_filled_states_eV": 0.108, "is_clearly_below_other_sorts_of_order": false, "best_other_order_less_best_altermagnet_meV_per_magnetic_atom": 0.2}, "structure": {"cell": {"a": 5.561, "b": 7.58, "c": 5.237}, "sites": [["Yb", "4c", 0.0703, 0.25, 0.4783], ["Fe", "4a", 0, 0, 0], ["O", "4c", 0.4537, 0.25, 0.6215], ["O", "8d", 0.1947, 0.5624, 0.691]], "relaxed_in": "r²SCAN+U (U = 2.5 eV on Fe)", "starting_structure": "a measured one from the Crystallography Open Database"}, "ground_state": {"method": "r²SCAN+U", "program": "dft", "energy_above_hull_meV_per_atom": 16, "magnetic_order": "antiferromagnetic", "kind_of_order_is_decided_in_this_method": false}, "notes_on_the_results": {"notes": ["In the calculated order, Fe spins are opposed in all of the Fe–Fe pairs at 3.79 Å and in all at 3.82 Å. In the calculated order, Yb spins are parallel out to 3.67 Å, and opposed in all of the Yb–Yb pairs at 3.88 Å and in none at 3.98 Å. The real crystal's pattern can be another.", "It is an altermagnet, of d-wave type. No translation or inversion takes one spin's atoms to the other's, but a twofold screw rotation does. So the two spins' bands are split, with a sign that changes across two surfaces through Γ. Of the orders that were searched, the best that isn't an altermagnet lies within 1 meV per Yb or Fe atom of it, which is too close to rank. An order that alternates from cell to cell is no altermagnet. For each of the 7 distinct ways to double the cell, the one that is most like this order was also run, with no atom moved from this order's own relaxed structure. The lowest of those, which alternates across the (111) planes, lies 47 meV per Yb or Fe atom higher. The energy that is given for the best other order counts the lowest of the doubled cells too.", "The splittings leave out spin–orbit coupling, and are between each band and the same band of the other spin at its k-point. The largest splitting found in the top 1 eV of the filled states is 0.11 eV, between −0.97 and −0.87 eV from the valence top, at a point near k = (0.07, 0.1, 0.21). Bands are paired in order of energy, which understates a splitting where they cross. Here k is in the reciprocal axes of the conventional cell.", "The remaining notes are on the crystal's structure and ground state.", "The crystal lies 16 meV per atom above another structure of this formula, one built by analogy in space group P6_3cm.", "The magnetic order is undecided, since the lowest states are too close to rank with confidence.", "The gap depends on the order: in r²SCAN+U and on the same k-points, another state, with a net moment of 1.0 μB per formula unit, has a gap that is 0.07 eV narrower.", "In its magnetic order, a distortion shifts atoms by up to 0.03 Å, which is averaged out in the structure that is given."]}, "run_times": {"this_property": ["r²SCAN+U single point, 3 runs (spin-polarised): from 5.5 min (20 atoms, 128 k-points) to 40 min (40 atoms, 64 k-points) on 16 vCPUs (AMD EPYC), summing to 78 min.", "r²SCAN+U single point, 5 runs (40 atoms, spin-polarised): from 18 min to 46 min (both of those: 64 k-points) on 32 vCPUs (AMD EPYC), summing to 2.5 h.", "r²SCAN+U single point, with its SCF unconverged, 6 runs (40 atoms, spin-polarised): from 9.1 min to 13 min (both of those: 64 k-points) on 16 vCPUs (AMD EPYC), summing to 65 min.", "Together these used 119 vCPU-hours."]}}